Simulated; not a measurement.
{"formula": "In(O2)F4", "space_group": "C2/m", "property": "band gap and magnetic moments under pressure", "method": {"name": "r²SCAN+rVV10, from cells of slightly less and more volume with the shape and atoms relaxed, at 0 K", "program": "dft", "known_error": "In our tests of r²SCAN on nine mostly stiff crystals without moments, the gap's dE/d ln V was on average 1.0 eV from the measured one and its dE/dP 7 meV per GPa, though a soft crystal's error per GPa can be many times that, and those tests say nothing of a magnet's slopes."}, "notes": ["Its molecules, chains or layers are only weakly bound to one another, so the modulus, and any slope per GPa, is rough.", "The remaining notes are on the crystal's structure and ground state.", "r²SCAN+rVV10 can choose the wrong magnetic order, or give one to a crystal that really has none."], "caution": "Some of these results are doubtful; see the notes after them.", "values": {"gap_slope_with_pressure_meV_per_GPa": null, "gap_slope_with_log_volume_eV": null, "least_direct_gap_slope_with_log_volume_eV": null, "log_moment_slope_with_log_volume": 0.49, "hydrostatic_bulk_modulus_GPa": 72.8}, "structure": {"cell": {"a": 5.19, "b": 5.147, "c": 6.325, "beta": 96.58}, "sites": [["In", "2a", 0, 0, 0], ["O", "4h", 0, 0.3892, 0.5], ["F", "8j", 0.2184, 0.252, 0.8072]], "relaxed_in": "r²SCAN+rVV10", "starting_structure": "a calculated one from the Alexandria database"}, "ground_state": {"method": "r²SCAN+rVV10", "program": "dft", "energy_above_hull_meV_per_atom": 38, "band_gap_eV": 1.15, "magnetic_order": "antiferromagnetic"}, "notes_on_the_results": {"notes": ["With 2% less and more volume (steps of 0.02 in ln V), and the shape and atoms relaxed, in the same magnetic order, the pressure changes by +1.54 and −1.37 GPa, which is a bulk modulus of 72.8 GPa. Each 1% of volume changes a by 0.24%, b by 0.28% and c by 0.53%, and the angles too.", "The r²SCAN+rVV10 gap changes by +58 meV when squeezed and by −72 meV when stretched. Those make no single slope. The squeezed side alone gives a dE/d ln V of −2.90 eV and the stretched side −3.60, and neither counts as a result.", "The least direct gap changes by +41 meV when squeezed and by −61 meV when stretched. Those make no single slope. The squeezed side alone gives a dE/d ln V of −2.07 eV and the stretched side −3.07, and neither counts as a result.", "The integral of the spin density's size, which is 0.17 μB per atom, changes by −0.92% when squeezed and by +1.03% when stretched, so d ln m/d ln V is 0.49.", "The remaining notes are on the crystal's structure and ground state.", "The crystal's relaxation began in space group P-1 with 7 atoms in the primitive cell, and ended within 0.03 Å of the higher symmetry of space group C2/m.", "Where a spin is spread over several atoms, as here, the gap in r²SCAN+rVV10 was typically about half of HSE06's in our tests."]}, "run_times": {"this_property": ["r²SCAN+rVV10 relaxation in a fixed cell, 7 runs (14 atoms, 210 k-points, spin-polarised): from 8 s (2 steps) to 19 s (4 steps) on 16 vCPUs (AMD EPYC), summing to 93 s.", "r²SCAN+rVV10 single point with band energies, 3 runs (14 atoms, 210 k-points, spin-polarised): from 10 s to 12 s (both of those: bands at 70 k-points) on 16 vCPUs (AMD EPYC), summing to 33 s.", "Together these used 34 vCPU-minutes."]}}